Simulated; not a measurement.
{"formula": "ScIrPtAl", "space_group": "F-43m", "property": "optical response and colour of a metal", "method": {"name": "r²SCAN", "program": "dft", "known_error": "In our tests on 21 metals, its reflectance near 633 nm missed the measured one by 4 percentage points in the median, but by 19 to 28 in copper, TiN and AuAl₂, and in an earlier test by 38 in VN."}, "notes": ["The spectrum is that of independent particles, without local fields or spin–orbit coupling. The free electrons' damping isn't calculated, but taken as 0.1 eV. The transitions between bands are smeared by 0.1 eV, and their lifetimes, which would smooth peaks and dips, are left out.", "A reflectance is a flat surface's at normal incidence, and the colour is that of its mirror reflection in daylight. They and ε are means over polarisations. The film is free-standing and has that mean ε, and the sunlight is AM1.5G. The sphere is far smaller than the wavelength, and a value for a range is a mean over photon energy. The dip is the lowest clear local minimum from 390 to 750 nm, and its place is only rough.", "The lowest plasmon is taken as the first energy at which ε₁ rises through zero with an ε₂ under 2, or under 5 if that zero is sharp. The strongest peak of energy loss can lie far higher. Over 8 eV ε₁ often grazes zero, so the plasmon can be many eV wide, and another zero could have counted. Its energy hasn't been tested against measurement."], "values": {"unscreened_plasma_energy_of_free_electrons_eV": 5.84, "lowest_plasmon_eV": 17.62, "interband_onset_eV": null, "reflectance_percent": {"450 nm": 30, "550 nm": 46, "633 nm": 55, "650 nm": 55}, "permittivity_at_633_nm": {"ε1": -4.8, "ε2": 13}, "dip_in_reflectance": {"wavelength_nm": 460, "reflectance_percent": 29}, "interband_ε2": {"0.5 eV": 71, "0.75 eV": 22, "1 eV": 28, "1.25 eV": 17, "1.5 eV": 15, "2 eV": 12, "3 eV": 9.8, "5 eV": 14}, "plasmonic_quality_−ε1/ε2_at_633_nm": 0.37, "colour_CIELAB": {"L*": 73, "a*": 5, "b*": 18, "C*": 19}, "sunlight_absorbed_by_an_opaque_piece_percent": 42, "daylight_through_a_10_nm_film_percent": 43, "absorption_of_a_small_sphere_in_water_um2_per_um3": {"400 to 700 nm": 21, "700 to 1350 nm": 6.9}, "mean_interband_ε2_from_800_to_2500_nm": 26}, "structure": {"cell": {"a": 6.279}, "sites": [["Sc", "4a", 0, 0, 0], ["Ir", "4c", 0.25, 0.25, 0.25], ["Pt", "4d", 0.75, 0.75, 0.75], ["Al", "4b", 0.5, 0.5, 0.5]], "relaxed_in": "r²SCAN", "starting_structure": "a calculated one from the Alexandria database"}, "ground_state": {"method": "r²SCAN", "program": "dft", "energy_above_hull_meV_per_atom": 102, "magnetic_order": "none"}, "notes_on_the_results": {"notes": ["The mean ε₁ first rises through zero at 2.42 eV, but with an ε₂ of 7.3 that is too damped to count as a plasmon. The lowest zero that is sharp, or has little loss, is the plasmon at 17.62 eV.", "Up to 8 eV, the mean ε₂ of the transitions between bands has local peaks of 73 at 0.5 eV and 15 at 5.2 eV. It is already over 1 at 0.3 eV, the lowest energy that is looked at, so no onset is given. A clear window, in which it stays under 1 just above the plasmon, is looked for only where the plasmon lies under 5 eV.", "Between 0.5 and 5 eV, a small sphere of it in water absorbs with its most prominent peak at 2.36 eV, where its cross-section for each volume is 29 μm² per μm³ and ε is −0.80 + 7.7i. The sphere's plasmon needs ε₁ near −3.5 and a small ε₂."]}, "run_times": {"this_property": ["r²SCAN single point with independent-particle optics (4 atoms, 1,024 k-points, 61 bands, k·p interpolation between the k-points): 26 s on 4 vCPUs (Intel Xeon)."]}}